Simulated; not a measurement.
{"formula": "Ag6IF12", "space_group": "R-3", "property": "magnetic ground state among collinear orders", "method": {"name": "r²SCAN", "program": "dft", "known_error": "On oxides and halides that come out as metals without a U in our tests, it told rightly whether a magnet has a net moment or is an antiferromagnet in 25 of 44, and gave moments to 32 of 38 that have no magnetic order. Its competing phases and elements may have used any of our builds. Put on one zero, their energies agreed within 0.13 meV per atom in nine of ten, but about one magnetic run in fifty ended in another state."}, "notes": ["The moments are spins alone, and a site's is that within a sphere whose radius is about 0.4 of its atom's shortest bond.", "A label such as F1 counts that element's sites, in the structure's order.", "The values with spin–orbit coupling rest on a further run, with no atom moved and the spins started along c. All the others leave it out.", "Without a U, r²SCAN can turn an insulating oxide or halide with moments into a metal.", "r²SCAN can give a metal moments that are too large, or that the real one lacks, and can choose the wrong order."], "caution": "Some of these results are doubtful; see the notes after them.", "values": {"magnetic_order": "ferromagnetic", "kind_of_order_is_decided_in_this_method": false, "net_moment_μB_per_formula_unit": 1.0, "magnetisation_T": 0.038, "site_moments_μB": {"Ag": 0.11, "F1": 0.05}, "spin_polarisation_at_fermi_level_percent": -92, "whole_band_gap_of_the_insulating_spin_eV": 2.13, "with_spin_orbit": {"net_spin_moment_μB_per_formula_unit": 0.96}, "without_it_on_the_same_k_points": {"net_spin_moment_μB_per_formula_unit": 1.0}, "list_of_orders": [{"order": "parallel spins", "energy_meV_per_magnetic_atom": 0}, {"order": "no moments", "energy_meV_per_magnetic_atom": 5.1}]}, "structure": {"cell": {"a": 10.271, "c": 9.992}, "sites": [["Ag", "18f", 0.0287, 0.2406, 0.6363], ["I", "3a", 0, 0, 0], ["F", "18f", 0.0135, 0.229, 0.3939], ["F", "18f", 0.0573, 0.1802, 0.8844]], "relaxed_in": "r²SCAN", "starting_structure": "a calculated one from the Alexandria database"}, "ground_state": {"method": "r²SCAN", "program": "dft", "energy_above_hull_meV_per_atom": 67}, "notes_on_the_results": {"notes": ["By their coarse meshes of k-points, the list's energies can be several meV off.", "The polarisation is averaged over about 0.1 eV, and is negative since it favours the minority spin.", "The magnetic order is undecided, since a rougher run with opposed spins, which are slight within the atomic spheres, ended near or below parallel spins and wasn't followed up. The values are for the lowest of the other states.", "No state is clearly lower than this one, of those found from seven collinear starts. The list's distances and energies, per Ag, are from rougher runs with fewer k-points, on the structure relaxed from parallel spins. With the two compared states relaxed and with the full k-points, the best other state lies 4.8 meV per Ag higher. One rougher run, whose opposed spins are slight within the atomic spheres, ended 2.4 meV per Ag above parallel spins, and isn't counted among the other states. So parallel spins may lead by less or not at all.", "The ground state's Fermi level lies about 0.2 eV below a gap of about 1.8 eV, with 1 hole between them for every 19 atoms. It is a half-metal, with its gap in the majority spin. The polarisation's average reaches an edge of that gap, so the polarisation isn't a half-metal's 100% in the other spin, and the crystal may only be near one."]}}